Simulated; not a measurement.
{"formula": "Na14Zn2S9", "space_group": "P-3", "property": "orbital make-up of the electronic states", "method": {"name": "r²SCAN, with Löwdin's projections of the states", "program": "our DFT code", "known_error": "In our tests on 61 crystals, our DFT code and VASP agreed within 0.05 eV on a centre and 1 point on a share nine times in ten, but another choice of orbitals often changes a share by 10 to 60% of itself, and typically moves a centre by 0.1 eV, or by 0.3 for an early metal's d and 0.7 for a metal's p."}, "notes": ["Our DFT code projects the states on free atoms' orbitals, made orthogonal by Löwdin's method, and our own script averages over energy, so counts and shares are approximate.", "A shell's centre is the mean energy of the middle 80% of its filled states, over all its element's atoms, and its marks are the means around their 10% and 90% points. Its count includes its share of the bonds, so a formally empty shell has one too.", "In our tests against measurement (in arXiv:1505.05245 and arXiv:2007.11150), r²SCAN put the d states of Zn and Cd 1.6 to 3.2 eV too high.", "Energies are from the valence-band top, and states are counted down to −17 eV. A shell may have gaps between its marks, so its centre is a mean and needn't be a level. Weight in a distant band can pull a mark far out, and the centre too.", "The shares of the highest filled and the lowest empty state are means over any states that are degenerate with them. Those within 0.3 eV can differ, since a flatter band nearby can outweigh that state.", "The remaining notes are on the crystal's structure and ground state.", "The gap in r²SCAN is typically 20 to 30% too narrow, by our tests."], "caution": "Some of these results are doubtful; see the notes after them.", "values": {"filled_shells": {"Zn 3d": {"electrons_per_atom": 10.0, "centre_eV": -5.28, "lower_mark_eV": -5.3, "upper_mark_eV": -5.0}, "S 3p": {"electrons_per_atom": 5.4, "centre_eV": -0.87, "lower_mark_eV": -2.3, "upper_mark_eV": -0.2}}, "shares_within_0.3_eV_of_the_valence_band_top_percent": {"S 3p": 96, "Zn 3d": 2, "the rest": 2}, "shares_within_0.3_eV_of_the_conduction_band_bottom_percent": {"S 3p": 6, "the rest": 94}, "shares_of_the_highest_filled_state_percent": {"S 3p": 96, "Zn 3d": 3, "the rest": 2}, "shares_of_the_lowest_empty_state_percent": {"S 3p": 1, "the rest": 99}}, "structure": {"cell": {"a": 7.793, "c": 10.959}, "sites": [["Na", "2c", 0, 0, 0.2509], ["Na", "6g", 0.0278, 0.3547, 0.0909], ["Na", "6g", 0.0612, 0.6854, 0.4066], ["Zn", "2d", "1/3", "2/3", 0.7398], ["S", "1a", 0, 0, 0], ["S", "2d", "1/3", "2/3", 0.959], ["S", "6g", 0.0588, 0.6959, 0.6639]], "relaxed_in": "r²SCAN", "starting_structure": "a calculated one from the Alexandria database"}, "ground_state": {"method": "r²SCAN", "program": "our DFT code", "energy_above_hull_meV_per_atom": 20, "magnetic_order": "none"}, "notes_on_the_results": {"notes": ["The rest of the states lies in shells that aren't named, such as most elements' outer s, or in no orbital, as between the atoms. At the conduction-band bottom it is so large that the named shells are a poor description. Most metals' empty p shells aren't projected on, so their neighbours' counts and shares take in part of that weight."]}, "run_times": {"this_property": ["Our DFT code, r²SCAN single point with density of states (25 atoms, 48 k-points, 405-point k-mesh for the density of states): 74 s on 16 vCPUs (Intel Xeon)."]}}